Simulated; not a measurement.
{"formula": "YCu2Ga5", "space_group": "Immm", "property": "relaxed structure and formation energy", "method": {"name": "r²SCAN", "program": "dft", "known_error": "On alloys and other crystals with few anions or none in our tests, it missed measured formation enthalpies by 0.05 eV per atom and volumes by 1.5% on average. Its competing phases and elements may have used any of our builds. Put on one zero, their energies agreed within 0.13 meV per atom in nine of ten, but about one magnetic run in fifty ended in another state."}, "notes": ["A learned potential took the relaxation's first steps, and DFT finished it. No distortion of lower symmetry was looked for, except any that an order of spins or orbitals brings, so the crystal may be unstable against one.", "The hull is built from a list of measured and predicted phases of these elements, in the same method. Most of those were relaxed by a learned potential and then loosely by DFT, which in a few left the potential's cell as it was.", "In our tests the cohesive energies of 22 transition metals missed by 0.4 eV per atom on average, and a compound carries its elements' errors in proportion.", "The states at the Fermi level are averaged over about 0.1 eV.", "A label such as Ga1 counts that element's sites, in the structure's order.", "The formation energy is relative to hcp Y (ferromagnetic in r²SCAN, unlike the real metal; the moments lower that metal by about 40 meV per Y atom), fcc Cu and α-Ga.", "Our list of phases has no other structure of this formula, so none was compared."], "values": {"formation_energy_eV_per_atom": -0.303, "energy_above_hull_meV_per_atom": 73, "cohesive_energy_eV_per_atom": 3.57, "band_gap_eV": 0.0, "states_at_fermi_level_per_eV_per_atom": 0.24, "unenhanced_sommerfeld_coefficient_mJ_per_K2_per_mol_of_atoms": 0.57, "density_g_per_cm3": 7.05, "volume_Å3_per_atom": 16.63, "magnetic_order": "none", "dimensions_of_bonding": 3, "is_polar": false, "nearest_neighbours_Å": {"Cu–Ga": 2.38, "Y–Cu": 3.1}, "neighbours": {"Y": "4 Cu at 3.10 Å and 10 Ga (8 at 3.25 and 2 at 3.51 Å)", "Cu": "7 Ga (2 at 2.38, 1 at 2.42 and 4 at 2.58 Å) and 2 Y at 3.10 Å", "Ga1": "2 Cu at 2.42 Å (180° apart), 8 Ga at 2.77 Å and 2 Y at 3.51 Å", "Ga2": "3 Cu (1 at 2.38 and 2 at 2.58 Å), 6 Ga at 2.68 to 2.92 Å and 2 Y at 3.25 Å"}, "shortest_distances_of_other_pairs_Å": {"Y–Y": 3.93, "Cu–Cu": 3.93}, "lowest_mixture_of_other_formulas": [{"formula": "YCuGa3", "space_group": "I4mm", "share_of_atoms": 0.625, "formation_energy_eV_per_atom": -0.542, "structure_is_by_analogy": true}, {"formula": "CuGa2", "space_group": "Fm-3m", "share_of_atoms": 0.375, "formation_energy_eV_per_atom": -0.099, "structure_is_by_analogy": true}], "energy_above_that_mixture_meV_per_atom": 73}, "structure": {"cell": {"a": 3.931, "b": 7.014, "c": 9.65}, "sites": [["Y", "2a", 0, 0, 0], ["Cu", "4j", 0.5, 0, 0.249], ["Ga", "2d", 0.5, 0, 0.5], ["Ga", "8l", 0, 0.191, 0.3532]], "relaxed_in": "r²SCAN", "before_relaxation": {"source": "a guess, made by putting other elements into a known structure and scaling its cell", "space_group": "Immm", "cell": {"a": 3.972, "b": 7.26, "c": 9.612}, "sites": [["Y", "2a", 0, 0, 0], ["Cu", "4j", 0.5, 0, 0.2467], ["Ga", "2d", 0.5, 0, 0.5], ["Ga", "8l", 0, 0.1884, 0.3489]]}}, "notes_on_the_results": {"notes": ["The CuGa₂ in the mixture lies 21 meV per atom below a measured form, which is in space group P4/mmm (COD 1524302).", "No lower state came from starting with parallel spins."]}, "run_times": {"relaxation_and_ground_state": ["The learned potential PET-MAD, first guess at the structure, which DFT may not use (8 atoms): 15 s on 4 vCPUs (Intel Xeon).", "r²SCAN single point, 5 runs (8 atoms): from 9 s (72 k-points, spin-polarised) to 20 s (675 k-points) on 4 vCPUs, summing to 70 s.", "r²SCAN relaxation, 2 runs (8 atoms): 9 s (288 k-points, 5 steps) and 11 s (675 k-points, 4 steps) on 16 vCPUs (AMD EPYC).", "r²SCAN single point with band energies (8 atoms, 320 k-points, bands at 286 k-points): 12 s on 16 vCPUs (AMD EPYC).", "Together these used 14 vCPU-minutes."]}}